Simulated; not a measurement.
{"formula": "Lu2O3", "space_group": "Ia-3", "property": "point defect", "of": {"defect": "Hf on Lu's site", "site": ["Lu", "8a", 0, 0, 0]}, "method": {"name": "r²SCAN supercell at one k-point, searched from several starting structures in PBEsol, relaxed in VASP, given its energies by single points in our DFT code, corrected for its size, and set against HSE06's band edges, with VASP's changes of energy in a larger supercell of 160 atoms", "program": "VASP 6.6.1 for the supercells' structures, with our DFT code for their energies, our DFT code for the band edges and the permittivity, and pydefect 0.10.1 for the correction", "known_error": "Twenty donors' levels were 0.15 eV from measured ones on average, but the seven deeper than 0.1 eV were 0.4 off and the worst 1.4; formation energies were 0.5 eV off for Schottky and Frenkel pairs, nearly all in halides, and a like calculation of neutral oxygen vacancies was 0.8 eV off; those tests had no larger supercell. All those tests but the oxygen vacancies' had VASP's energies for the supercells, and not our DFT code's. The cells weren't relaxed again in our DFT code, which would usually change the energies only slightly."}, "notes": ["Where Hf has a partly filled d or f shell, its levels are less sure, since r²SCAN misplaces such a shell.", "Only the nearest neighbours are listed, so longer bonds may be left out. An element's sites are numbered in the order in which the structure lists them. HSE06 often makes so wide a gap too narrow, by a few tenths of an eV or, in the widest, by over 2 eV, so levels may lie further from one edge or both than is given, and one just inside the true gap may be missed. The edges' error also passes into the formation energies of charged states, and of those with a shallow or localised carrier.", "The remaining notes are on the crystal's structure and ground state.", "The gap in r²SCAN is typically 20 to 30% too narrow, by our tests."], "caution": "Some of these results are doubtful; see the notes after them.", "values": {"host_band_gap_eV": 5.36, "stable_charges": [1, 0], "further_charges_may_be_stable": true, "transition_levels": [{"charges": "+1/0", "above_valence_band_eV": null, "below_conduction_band_eV": null}], "formation_energy_with_fermi_level_at_valence_band_top_eV": {"+1": -4.15, "0": null, "-1": 6.19}, "formation_energy_with_fermi_level_in_mid_gap_eV": -1.48, "growth_for_these_energies": {"favours_the_defect": "most", "chemical_potentials_from_elements_at_0_K_eV": {"Hf": -0.05, "Lu": -1.03}, "in_equilibrium_with": ["solid Hf₆O (structure by analogy)", "solid Lu₄Hf₃O₁₂ (structure by analogy)"]}, "unpaired_electrons": {"+1": 0, "0": 1}}, "structure": {"cell": {"a": 10.359}, "sites": [["Lu", "8a", 0, 0, 0], ["Lu", "24d", 0.2831, 0, 0.25], ["O", "48e", 0.0975, 0.1417, 0.6299]], "relaxed_in": "r²SCAN", "starting_structure": "a calculated one from the Materials Project"}, "ground_state": {"method": "r²SCAN", "program": "our DFT code", "energy_above_hull_meV_per_atom": 0, "magnetic_order": "none"}, "notes_on_the_results": {"notes": ["Charges from +1 to −1 were calculated, in a supercell of 80 atoms whose images lie 10.4 Å apart. There, at one mean-value k-point, away from Γ, VASP relaxed 26 defect structures with PBEsol, and then, with r²SCAN, the best at each charge that the defect held. A relaxation stops, often at its first step in the second functional, once it is predicted to gain under 4 meV more in the first or 8 meV in the second, and that gain is counted. One that runs out of steps may have up to 50 meV left. The size correction (after Kumagai and Oba) uses a static permittivity of 12.6. Each of two sites of Lu had its own search through the charges. The numbers here are for the site Lu1, on which the defect costs least in r²SCAN, to within 0.05 eV, at a charge of 0.", "Aligned by the mean electrostatic potential, HSE06's valence-band top lies 0.98 eV below r²SCAN's, and its conduction-band bottom 0.27 eV above r²SCAN's, whose gap is 4.10 eV with the supercell's settings. Unless it is said below, a deep level stays put while those edges move, so its depth changes by that edge's shift.", "The formation energies and levels are from single points in our DFT code with r²SCAN, at the same k-point, on the structures that VASP relaxed: the perfect cell's and the defect's at charges of +1 and −1, and also as the trapped electron distorts it. The elements' energies are our DFT code's too, as the chemical potentials are. The structures, the spins, the orbitals that decide which states count, the changes in the larger supercell and the relaxation that follows a capture are VASP's. So are r²SCAN's own gap and band edges above. Any other structure's energy is VASP's, plus the two codes' difference at the nearest of those charges.", "With r²SCAN, VASP also relaxed the states that are stable or nearly so in a larger supercell, of 160 atoms whose images lie 14.6 Å apart, and corrected them likewise. That changed their energies by +0.02 eV at +1, +0.03 eV at 0 with the electron trapped and +0.04 eV at −1. The results include those changes, while the structures, the relaxation that follows a capture and any other state's energy are the first cell's. Counting from the valence-band top, the first cell alone gave (+1/0) at 4.79 eV. Not all of that is settled.", "It isn't known whether the defect can turn negative.", "At a charge of +1, it has 6 O at 2.10 Å, where Lu had 6 O at 2.23 Å. At a charge of 0 the defect has the localised electron. 47% of its orbital is on one Hf, with 18% in all on three Lu nearby. The Hf's 6 bonds to O, of 2.10 Å, lengthen by between 0.01 and 0.10 Å.", "The following capture's numbers are only for information, and aren't settled, since the energy of one of its two charges isn't. At a charge of 0 the defect can capture a hole from the valence-band top, which frees 4.80 eV. The atoms then move, by 3.4 amu^½ Å in mass-weighted distance, and give 1.23 eV to phonons, so the emission peaks at 3.58 eV. Of that relaxation, 0.34 eV is the correction for the cell's size, mostly for the ions' polarisation beyond it. The motion and its forces are only those within the cell. By the forces that set off that motion, the phonons' mean energy is 52 meV, and so the Huang–Rhys factor is 24. That makes the band 0.59 eV wide at half its height in the cold, and 0.68 eV at 300 K. The two states' parabolas cross 2.6 eV up, which is the classical barrier to capture without light. Any error in HSE06's gap passes into these energies.", "The levels on the other site are only for information, and are from r²SCAN's energies in the first supercell, counted from HSE06's valence-band top. On Lu2 it costs 0.03 eV less in mid-gap, and has (+1/0) at 4.89 eV; (0/−1) unsettled at 5.34 eV.", "At a charge of 0 the electron is loosely trapped. In our tests such ones came out up to 1.1 eV deeper than in HSE06, so that charge's energy and levels aren't settled.", "These numbers aren't settled, and are only for information. With the Fermi level at the valence-band top, the formation energy came out at 0.65 eV at a charge of 0. A localised carrier's energy is from an orbital of the distorted cell without it, and moves with its band edge from r²SCAN to HSE06. Counted from the valence-band top, the runs put the level (+1/0) at 4.80 eV.", "O₂ is taken as no richer than at 1000 K and 1 bar, and all else is at 0 K. With the Fermi level less than 4.15 eV above the valence-band top its energy is below zero, so it would form until it had pushed the Fermi level back.", "The remaining notes are on the crystal's structure and ground state.", "Only estimates put some other structures of this formula higher, so one may still be lower. They rest partly on a stored DFT result in our DFT code's r²SCAN+rVV10, shifted by a fit to the scale of our DFT code's r²SCAN, and partly on a structure that a learned potential relaxed, and DFT didn't."]}, "run_times": {"this_property": ["Our DFT code, r²SCAN single point, 5 runs: from 17 s (40 atoms, 3×3×3 k-mesh) to 88 s (80 atoms, 1 k-point, charged cell) on 4 vCPUs, summing to 5.3 min.", "Our DFT code, HSE06 single point with band energies (40 atoms, 3×3×3 k-mesh, bands at 3 k-points): 3.6 min on 32 vCPUs (AMD EPYC).", "Our DFT code, r²SCAN single point with band energies, 2 runs (40 atoms, 32 k-points): 18 s (bands at 4 k-points) and 2.1 min (bands at 12 k-points) on 4 vCPUs.", "Our DFT code, r²SCAN DFPT Γ-point phonons, permittivity and Born charges with their ground state (40 atoms, 3×3×3 k-mesh, further k-points of its own for the field's response): 3.4 min on 16 vCPUs (AMD EPYC).", "pydefect, finite-size charge corrections, 43 runs: 2 to 6 s each on 4 vCPUs, summing to 2.1 min.", "Its runs, timed or not, include those on the perfect crystal, and any on an element, but not those behind its hull of competing phases."]}}